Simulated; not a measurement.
{"formula": "C32H22CuN8O4S4", "space_group": "P1", "property": "relaxed structure and formation energy", "method": {"name": "r²SCAN+rVV10", "program": "dft", "known_error": "On molecular and organic crystals with hydrogen in our tests, none with a Hubbard U, it put 14 formation energies 0.1 eV per atom below their measured enthalpies, and made volumes 5% too small, on average. Its competing phases and elements may have used any of our builds. Put on one zero, their energies agreed within 0.13 meV per atom in nine of ten, but about one magnetic run in fifty ended in another state."}, "notes": ["The hull is built from a list of measured and predicted phases of these elements, in the same method. Most of those were relaxed by a learned potential and then loosely by DFT, which in a few left the potential's cell as it was.", "In our tests the cohesive energies of 22 transition metals missed by 0.4 eV per atom on average, and a compound carries its elements' errors in proportion.", "The formation energy leaves out zero-point energy, which matters with so much hydrogen.", "The cohesive energy is relative to free atoms, and not to free molecules.", "An organic compound can lie far above the hull and still keep, since its bonds change only over high barriers.", "The groups are judged by their atoms' distances, and leave out bonds to metals.", "A label such as C1 counts that element's sites, in the structure's order.", "The formation energy is relative to fcc Cu, graphite, O₂ molecules, N₂ molecules, H₂ molecules and orthorhombic S₈.", "Our list of phases has no other structure of this formula, so none was compared.", "Without a U, the gap in r²SCAN+rVV10 of a compound with moments on an open d shell can be several times too narrow.", "r²SCAN+rVV10 can choose the wrong magnetic order, or give one to a crystal that really has none."], "caution": "Some of these results are doubtful; see the notes after them.", "structure": {"cell": {"a": 6.695, "b": 10.437, "c": 11.798, "alpha": 74.71, "beta": 87.37, "gamma": 77.87}, "sites": [["Cu", "1a", 0.0033, -0.0003, 0.0001], ["C", "1a", 0.1065, 0.752, 0.2189], ["C", "1a", 0.1109, 0.691, 0.1279], ["C", "1a", 0.1426, 0.6697, 0.3344], ["C", "1a", 0.1557, 0.5483, 0.151], ["C", "1a", 0.207, 0.672, 0.6943], ["C", "1a", 0.2773, 0.1398, 0.3934], ["C", "1a", 0.296, 0.4322, 0.6957], ["C", "1a", 0.298, 0.2454, 0.4402], ["C", "1a", 0.3264, 0.4931, 0.8714], ["C", "1a", 0.3629, 0.297, 0.7518], ["C", "1a", 0.3904, 0.3591, 0.931], ["C", "1a", 0.3809, 0.7441, 0.6559], ["C", "1a", 0.401, 0.8512, 0.7014], ["C", "1a", 0.4111, 0.2592, 0.8708], ["C", "1a", 0.4153, 0.1047, 0.3097], ["C", "1a", 0.4575, 0.3107, 0.4046], ["C", "1a", 0.5201, 0.7051, 0.5733], ["C", "1a", 0.5534, 0.9234, 0.6612], ["C", "1a", 0.5721, 0.1735, 0.2762], ["C", "1a", 0.5906, 0.7596, 0.1072], ["C", "1a", 0.6099, 0.6612, 0.0455], ["C", "1a", 0.6222, 0.7275, 0.2276], ["C", "1a", 0.6769, 0.7732, 0.535], ["C", "1a", 0.6631, 0.5264, 0.1074], ["C", "1a", 0.6756, 0.5917, 0.2884], ["C", "1a", 0.6873, 0.8836, 0.5779], ["C", "1a", 0.6969, 0.4908, 0.2286], ["C", "1a", 0.7659, 0.3439, 0.293], ["C", "1a", 0.8449, 0.4497, 0.8406], ["C", "1a", 0.8377, 0.3209, 0.663], ["C", "1a", 0.8899, 0.3068, 0.8676], ["C", "1a", 0.8854, 0.2428, 0.7791], ["O", "1a", 0.4987, 0.9279, 0.9368], ["O", "1a", 0.5464, 0.9885, 0.0936], ["O", "1a", 0.8121, 0.0806, 0.5357], ["O", "1a", 0.9973, 0.9048, 0.4897], ["N", "1a", 0.1715, 0.6003, 0.4293], ["N", "1a", 0.1946, 0.4308, 0.1689], ["N", "1a", 0.2802, 0.5271, 0.7557], ["N", "1a", 0.5417, 0.9015, 0.0415], ["N", "1a", 0.5916, 0.2734, 0.3248], ["N", "1a", 0.7975, 0.3844, 0.567], ["N", "1a", 0.8069, 0.5677, 0.8177], ["N", "1a", 0.8431, 0.9615, 0.5317], ["H", "1a", 0.1059, 0.7175, 0.7544], ["H", "1a", 0.1184, 0.6743, 0.6184], ["H", "1a", 0.1552, 0.0851, 0.4216], ["H", "1a", 0.1897, 0.2784, 0.5029], ["H", "1a", 0.2505, 0.4701, 0.604], ["H", "1a", 0.3043, 0.5767, 0.9122], ["H", "1a", 0.2972, 0.8794, 0.7681], ["H", "1a", 0.3746, 0.2219, 0.7025], ["H", "1a", 0.4006, 0.026, 0.2685], ["H", "1a", 0.4188, 0.3335, 0.0246], ["H", "1a", 0.4622, 0.1535, 0.9163], ["H", "1a", 0.4848, 0.3926, 0.4379], ["H", "1a", 0.5059, 0.6209, 0.5389], ["H", "1a", 0.5734, 1.0062, 0.6959], ["H", "1a", 0.592, 0.691, 0.951], ["H", "1a", 0.6087, 0.8077, 0.2715], ["H", "1a", 0.6845, 0.1509, 0.2114], ["H", "1a", 0.687, 0.4476, 0.0611], ["H", "1a", 0.7078, 0.563, 0.382], ["H", "1a", 0.7886, 0.7438, 0.4723], ["H", "1a", 0.8428, 0.3339, 0.3752], ["H", "1a", 0.8681, 0.29, 0.2384], ["S", "1a", 0.0597, 0.9259, 0.1972], ["S", "1a", 0.0653, 0.7837, 0.984], ["S", "1a", 0.9501, 0.217, 0.0112], ["S", "1a", 0.9322, 0.0689, 0.805]], "relaxed_in": "r²SCAN+rVV10", "before_relaxation": {"source": "a measured one from the Crystallography Open Database", "space_group": "P1", "cell": {"a": 6.966, "b": 10.574, "c": 12.026, "alpha": 72.84, "beta": 85.48, "gamma": 78.49}, "sites": [["Cu", "1a", 0, 0, 0], ["C", "1a", 0.1043, 0.7554, 0.2194], ["C", "1a", 0.1118, 0.6955, 0.1318], ["C", "1a", 0.1416, 0.6716, 0.3365], ["C", "1a", 0.1586, 0.5512, 0.1577], ["C", "1a", 0.2109, 0.6735, 0.6941], ["C", "1a", 0.2854, 0.1336, 0.3874], ["C", "1a", 0.3007, 0.4363, 0.7007], ["C", "1a", 0.3081, 0.2267, 0.4372], ["C", "1a", 0.3168, 0.4936, 0.8711], ["C", "1a", 0.3645, 0.3046, 0.7586], ["C", "1a", 0.3798, 0.3639, 0.9311], ["C", "1a", 0.3808, 0.7466, 0.6562], ["C", "1a", 0.4038, 0.8472, 0.7027], ["C", "1a", 0.4075, 0.2667, 0.8742], ["C", "1a", 0.4167, 0.1083, 0.3007], ["C", "1a", 0.4593, 0.2958, 0.4055], ["C", "1a", 0.5122, 0.7172, 0.5717], ["C", "1a", 0.556, 0.919, 0.6634], ["C", "1a", 0.5685, 0.1742, 0.2723], ["C", "1a", 0.596, 0.7509, 0.1066], ["C", "1a", 0.6196, 0.6572, 0.0472], ["C", "1a", 0.6209, 0.7179, 0.2237], ["C", "1a", 0.667, 0.7826, 0.5343], ["C", "1a", 0.6716, 0.5219, 0.1085], ["C", "1a", 0.672, 0.5829, 0.2845], ["C", "1a", 0.6805, 0.8884, 0.5799], ["C", "1a", 0.697, 0.4863, 0.2272], ["C", "1a", 0.76, 0.3377, 0.2931], ["C", "1a", 0.8363, 0.4477, 0.8366], ["C", "1a", 0.8418, 0.3203, 0.6636], ["C", "1a", 0.884, 0.3033, 0.8657], ["C", "1a", 0.8921, 0.2415, 0.7799], ["O", "1a", 0.5091, 0.9221, 0.9374], ["O", "1a", 0.5398, 0.9796, 0.0916], ["O", "1a", 0.8112, 0.0812, 0.5364], ["O", "1a", 0.9902, 0.9068, 0.4979], ["N", "1a", 0.1785, 0.6043, 0.4275], ["N", "1a", 0.2, 0.4376, 0.1742], ["N", "1a", 0.2803, 0.5307, 0.7576], ["N", "1a", 0.5436, 0.8948, 0.0392], ["N", "1a", 0.5902, 0.2673, 0.3235], ["N", "1a", 0.8025, 0.383, 0.57], ["N", "1a", 0.8025, 0.5629, 0.8101], ["N", "1a", 0.8394, 0.9635, 0.5361], ["H", "1a", 0.1221, 0.7166, 0.744], ["H", "1a", 0.1396, 0.6788, 0.6263], ["H", "1a", 0.1829, 0.0865, 0.4106], ["H", "1a", 0.219, 0.2451, 0.4948], ["H", "1a", 0.2712, 0.4611, 0.6223], ["H", "1a", 0.2982, 0.5593, 0.9101], ["H", "1a", 0.3175, 0.8674, 0.7608], ["H", "1a", 0.379, 0.2396, 0.7192], ["H", "1a", 0.4005, 0.0466, 0.2624], ["H", "1a", 0.4042, 0.3407, 0.0102], ["H", "1a", 0.4545, 0.177, 0.9132], ["H", "1a", 0.4718, 0.3616, 0.44], ["H", "1a", 0.4956, 0.6509, 0.5388], ["H", "1a", 0.5709, 0.9871, 0.6945], ["H", "1a", 0.6013, 0.6831, 0.9672], ["H", "1a", 0.6039, 0.7843, 0.2618], ["H", "1a", 0.66, 0.1549, 0.2163], ["H", "1a", 0.6891, 0.4559, 0.0699], ["H", "1a", 0.6893, 0.5579, 0.3644], ["H", "1a", 0.7595, 0.7579, 0.4808], ["H", "1a", 0.8248, 0.3305, 0.3638], ["H", "1a", 0.8533, 0.2942, 0.2454], ["S", "1a", 0.0486, 0.927, 0.1955], ["S", "1a", 0.0692, 0.7855, 0.9887], ["S", "1a", 0.9366, 0.2158, 0.0082], ["S", "1a", 0.9487, 0.0694, 0.8054]]}}, "values": {"formation_energy_eV_per_atom": 0.053, "energy_above_hull_meV_per_atom": 365, "cohesive_energy_eV_per_atom": 5.08, "band_gap_eV": 0.67, "gap_is_direct": false, "least_direct_gap_eV": 0.78, "density_g_per_cm3": 1.65, "volume_Å3_per_atom": 10.95, "magnetic_order": "ferromagnetic", "kind_of_order_is_decided_in_this_method": false, "net_moment_μB_per_formula_unit": 1.0, "covalent_groups_of_non_metals_per_formula_unit": {"C4N2S2": 2, "C12H11N2O2": 2}, "dimensions_of_bonding": 0, "is_polar": true, "nearest_neighbours_Å": {"C–H": 1.08, "C–N": 1.16, "O–N": 1.23, "C–C": 1.38, "C–S": 1.72, "Cu–S": 2.26}, "neighbours": {"Cu": "4 S (3 at 2.26 and 1 at 2.27 Å) [CuS₄ square]", "C1, C2, C31 and C32": "2 C at 1.38 to 1.41 Å (119 to 120° apart) and 1 S at 1.72 to 1.73 Å", "C3, C4, C29 and C30": "1 N at 1.16 Å and 1 C at 1.41 Å (N–C–C 179 to 180°)", "C5 and C28": "2 H at 1.09 Å (109 to 110° apart), 1 N at 1.48 to 1.49 Å and 1 C at 1.50 to 1.51 Å (N–C–C 112°)", "C6, C8, C10, C11, C13, C14, C15, C17, C18, C21, C22, C23, C24 and C25": "1 H at 1.08 Å and 2 C at 1.38 to 1.40 Å (C–C–C 118 to 121°)", "C7, C9, C16 and C19": "1 H at 1.08 Å, 1 N at 1.35 Å and 1 C at 1.38 Å (N–C–C 120 to 121°)", "C12 and C27": "3 C at 1.39 to 1.51 Å", "C20 and C26": "2 C at 1.39 Å and 1 N at 1.45 Å", "O1, O2, O3 and O4": "1 N at 1.23 Å", "N1, N2, N6 and N7": "1 C at 1.16 Å", "N3 and N5": "3 C at 1.35 to 1.49 Å", "N4 and N8": "2 O at 1.23 Å (123 to 124° apart) and 1 C at 1.45 Å", "H1, H2, H3, H4, H5, H6, H7, H8, H9, H10, H11, H12, H13, H14, H15, H16, H17, H18, H19, H20, H21 and H22": "1 C at 1.08 to 1.09 Å", "S1, S2, S3 and S4": "1 C at 1.72 to 1.73 Å and 1 Cu at 2.26 to 2.27 Å (C–S–Cu 102°)"}, "lowest_mixture_of_other_formulas": [{"formula": "C", "share_of_atoms": 0.408}, {"formula": "NH4CH2O2N", "space_group": "Ibam", "share_of_atoms": 0.31, "formation_energy_eV_per_atom": -0.731, "structure_is_from": "the Materials Project"}, {"formula": "(NH4)2S5", "space_group": "P2_1/c", "share_of_atoms": 0.106, "formation_energy_eV_per_atom": -0.3, "structure_is_from": "the Materials Project"}, {"formula": "(NH4)2S", "space_group": "Fm-3m", "share_of_atoms": 0.077, "formation_energy_eV_per_atom": -0.377, "structure_is_from": "OQMD"}, {"formula": "C3H6N6", "space_group": "P2_1/c", "share_of_atoms": 0.07, "formation_energy_eV_per_atom": -0.23}, {"formula": "CuS", "space_group": "R-3m", "share_of_atoms": 0.028, "formation_energy_eV_per_atom": -0.291, "structure_is_from": "our own calculations"}], "energy_above_that_mixture_meV_per_atom": 365}, "measured": ["Measured at an unlisted temperature: a = 6.966 Å, b = 10.574 Å, c = 12.026 Å, α = 72.84°, β = 85.48° and γ = 78.49° (Ren et al., Dalton Transactions, 2003; COD 7012348). The relaxed volume is 6.2% smaller. In the measured cell, the relaxed fractional coordinates put every atom but H within 0.21 Å of its measured place, and every H within 0.40 Å. A measured place of H is often rough, above all where it was found with X-rays, which hardly see H and put it too near the atom that it is bonded to. One C atom's nearest N in the measured crystal lies at 1.13 Å, and in the relaxed one those two lie 1.16 Å apart. Either the calculation or the measurement may be at fault, since published coordinates are often much less sure than the cell.", "Measured: volume 11.68 Å³/atom (293 K, diffraction)."], "notes_on_the_results": {"notes": ["DFT reaches this structure both by itself and after a learned potential has taken the relaxation's first steps. No distortion of lower symmetry was looked for, except any that an order of spins or orbitals brings, so the crystal may be unstable against one.", "Another state ties with parallel spins, which are shown by convention.", "The lowest orders that were compared lie within 1 meV per magnetic atom of each other, so in this method the crystal would order only below about 10 K, if at all, unless other pairs of spins couple more strongly.", "Its volume ends 6% smaller than in the measured structure from which it began. The calculation leaves out thermal and zero-point expansion.", "The strongest bonds, judged by their lengths, form separate C₁₂H₁₁O₂N₂ and CuC₈N₄S₄ groups, and the shortest contact between those is N–H at 2.17 Å. Between atoms other than H it is O–N at 2.98 Å.", "The CuS in the mixture lies 8 meV per atom below a measured form, which is in space group P6_3/mmc (COD 9009723).", "The magnetic order is undecided, since the lowest states are too close to rank with confidence.", "The gap depends on the order: in r²SCAN+rVV10 and on the same k-points, another state, with opposed spins and no net moment, has a gap that is 0.08 eV wider.", "The band gap runs from the top of the valence bands at the zone-boundary point k = (0.5, 0, 0) in the majority spin to the bottom of the conduction bands at the zone-boundary point k = (0, 0.5, 0.5) in the other. The least direct gap within one spin lies at Γ. Here k is in the reciprocal axes of the conventional cell."]}, "run_times": {"relaxation_and_ground_state": ["The learned potential PET-MAD, first guess at the structure, which DFT may not use (71 atoms): 83 s on 4 vCPUs (AMD EPYC).", "r²SCAN+rVV10 single point, 19 runs: from 24 s (71 atoms, 24 k-points, light settings) to 3.7 min (71 atoms, 96 k-points, spin-polarised) on 16 vCPUs, summing to 20 min.", "r²SCAN+rVV10 relaxation, 7 runs (spin-polarised): from 57 s (71 atoms, 30 k-points, 2 steps) to 4.7 min (142 atoms, 36 k-points, 2 steps) on 16 vCPUs, summing to 20 min.", "r²SCAN+rVV10 single point with band energies, 2 runs (71 atoms, 72 k-points, spin-polarised): 3.7 min (bands at 52 k-points) and 4.0 min (bands at 113 k-points) on 16 vCPUs (AMD EPYC).", "Together these used 13 vCPU-hours."]}}